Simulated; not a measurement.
{"formula": "MgAu8In2", "space_group": "C2/m", "property": "band gap", "method": {"name": "HSE06, without phonons or spin–orbit coupling", "program": "dft", "known_error": "In our tests HSE06 closed several narrow gaps, of up to 0.3 eV, and an optical one of 0.75 eV. A zero can also be false where the real crystal has a lower symmetry."}, "structure": {"cell": {"a": 15.441, "b": 4.073, "c": 6.705, "beta": 107.86}, "sites": [["Mg", "2a", 0, 0, 0], ["Au", "4i", 0.0885, 0, 0.4481], ["Au", "4i", 0.1727, 0, 0.9194], ["Au", "4i", 0.3588, 0, 0.8], ["Au", "4i", 0.4603, 0, 0.2566], ["In", "4i", 0.2845, 0, 0.3437]], "relaxed_in": "r²SCAN", "starting_structure": "a calculated one from the Alexandria database"}, "values": {"band_gap_eV": 0.0, "band_gap_with_spin_orbit_eV": null}, "ground_state": {"method": "r²SCAN", "program": "dft", "energy_above_hull_meV_per_atom": 24, "band_gap_eV": 0.0, "band_gap_with_spin_orbit_eV": 0.0, "magnetic_order": "none"}, "notes_on_the_results": {"notes": ["HSE06 with spin–orbit coupling wasn't run, since so plain a metal would have no gap with it either.", "The remaining notes are on the crystal's structure and ground state.", "Another structure of this formula, one from Alexandria in space group Immm, lies 11 meV per atom below the crystal."]}, "run_times": {"this_property": ["HSE06 single point with band energies (11 atoms, 80 k-points, bands at 9 k-points): 56 s on 16 vCPUs (Intel Xeon)."]}}